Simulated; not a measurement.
{"formula": "CuC4ONH7Cl", "space_group": "C2/m", "property": "Seebeck coefficient against doping and temperature", "of": {"carriers": "electrons"}, "method": {"name": "Boltzmann equation at a constant relaxation time, on HSE06's bands with spin–orbit coupling, as our own script fitted them to its levels and r²SCAN's", "program": "The DFT code and BoltzTraP2 26.3.1", "known_error": "In our only tests with gaps over 1 eV in r²SCAN, on three oxides and TiCoSb, whose gaps reach 2.2 eV, it fell short of all 14 measured coefficients, typically by a third."}, "notes": ["BoltzTraP2 interpolated the bands from 201 k-points that symmetry leaves distinct, and misses further points near the edges by about 1 meV.", "Each mass is that of one parabolic band with as many electrons and the same conductivity or Seebeck coefficient.", "The values without an axis are for grains of all orientations side by side. In so low a symmetry the axes are the conductivity's principal ones, which are found anew at each doping and temperature.", "While one sign of carrier conducts, the coefficient depends on how the relaxation time changes with energy, and not on its length. The second set of values has scattering in proportion to the density of states, which in doped crystals missed measurements by more, nearly always falling short, and sometimes had the wrong sign.", "The highest power factor is sought among the dopings of 10¹⁷ to 10²¹ per cm³ that give the coefficient the carriers' own sign, and leave the Fermi level within 0.5 eV of the gap.", "Doping only moves the Fermi level in the static crystal's bands, which is crude at 10²¹ per cm³. Phonon drag and polarons are left out, and whether the crystal can be so doped or so heated isn't calculated.", "The remaining notes are on the crystal's structure and ground state.", "r²SCAN binds monovalent Cu in halides too weakly against divalent Cu and the metal, by 0.3 to 0.5 eV for each Cu atom in our tests against measurement. So it makes the real CuCl, CuBr and CuI unstable, and halides with less Cu too stable.", "r²SCAN+rVV10 puts Cu's and Ag's filled d levels too high, so such a compound's gap is typically 0.6 to 1.1 eV too narrow, and can close."], "values": {"net_doping_per_cm3": [1e+18, 1e+19, 1e+20, 1e+21], "seebeck_coefficient_microvolt_per_K": {"300 K": [-662, -464, -270, -102], "600 K": [-735, -536, -338, -143], "900 K": [-763, -564, -366, -165]}, "seebeck_coefficient_with_scattering_by_density_of_states_microvolt_per_K": {"300 K": [-598, -400, -210, -66], "600 K": [-692, -494, -298, -117], "900 K": [-734, -536, -338, -144]}, "seebeck_coefficient_by_axis_microvolt_per_K": {"best conducting": {"300 K": [-664, -466, -272, -105], "600 K": [-736, -538, -340, -144], "900 K": [-761, -562, -364, -162]}, "second": {"300 K": [-663, -466, -271, -101], "600 K": [-734, -535, -338, -141], "900 K": [-762, -564, -365, -165]}, "third": {"300 K": [-652, -454, -259, -94], "600 K": [-730, -532, -334, -144], "900 K": [-772, -574, -376, -182]}}, "conductivity_over_relaxation_time_1e18_per_ohm_m_s": {"300 K": [0.0079, 0.079, 0.77, 6.6], "600 K": [0.0062, 0.062, 0.61, 5.4], "900 K": [0.0048, 0.048, 0.48, 4.2]}, "conductivity_over_relaxation_time_by_axis_1e18_per_ohm_m_s": {"best conducting": {"300 K": [0.012, 0.12, 1.2, 10], "600 K": [0.0097, 0.097, 0.95, 8.5], "900 K": [0.0075, 0.075, 0.74, 6.6]}, "second": {"300 K": [0.0087, 0.087, 0.86, 7.4], "600 K": [0.0068, 0.068, 0.67, 5.9], "900 K": [0.0053, 0.053, 0.52, 4.6]}, "third": {"300 K": [0.0028, 0.028, 0.27, 2.1], "600 K": [0.0021, 0.021, 0.2, 1.7], "900 K": [0.0016, 0.016, 0.16, 1.4]}}, "fermi_level_above_the_conduction_band_bottom_eV": {"300 K": [-0.13, -0.08, -0.01, 0.08], "600 K": [-0.33, -0.21, -0.09, 0.05], "900 K": [-0.55, -0.37, -0.19, 0.01]}, "conductivity_mass_in_electron_masses": {"300 K": [3.6, 3.6, 3.6, 4.3], "600 K": [4.5, 4.6, 4.6, 5.2], "900 K": [5.8, 5.8, 5.9, 6.7]}, "seebeck_mass_in_electron_masses": {"300 K": [3.7, 3.7, 3.7, 3.7], "600 K": [3.2, 3.2, 3.2, 2.8], "900 K": [2.7, 2.7, 2.6, 2.3]}, "highest_power_factor_over_relaxation_time_1e10_W_per_m_K2_s": {"300 K": 7.9, "600 K": 12, "900 K": 12}, "doping_at_that_power_factor_per_cm3": {"300 K": 5e+20, "600 K": 6e+20, "900 K": 7e+20}, "seebeck_coefficient_at_that_power_factor_microvolt_per_K": {"300 K": -151, "600 K": -185, "900 K": -196}, "gap_of_these_bands_eV": 4.14}, "structure": {"cell": {"a": 11.494, "b": 8.53, "c": 8.085, "beta": 130.55}, "sites": [["N", "4i", 0.0831, 0, 0.7338], ["H", "4i", 0.3261, 0, 0.9474], ["H", "8j", 0.0718, 0.2435, 0.6993], ["H", "8j", 0.1738, 0.1485, 0.6328], ["H", "8j", 0.2432, 0.104, 0.0403], ["Cu", "4i", 0.0883, 0, 0.2454], ["C", "4i", 0.2342, 0, 0.9545], ["C", "4i", 0.2898, 0, 0.4607], ["C", "8j", 0.0719, 0.1414, 0.6182], ["O", "4i", 0.4201, 0, 0.5943], ["Cl", "4g", 0, 0.2106, 0]], "relaxed_in": "r²SCAN+rVV10", "starting_structure": "a measured one from the Crystallography Open Database"}, "ground_state": {"method": "r²SCAN+rVV10", "program": "dft", "energy_above_hull_meV_per_atom": 221, "magnetic_order": "none"}, "notes_on_the_results": {"notes": ["The bands are r²SCAN's, corrected by a fit to HSE06's own levels at 37 k-points. Near the edges the fit misses a point that is left out of it by about 4 meV, on average.", "The bands have a gap of 4.14 eV, against a gap of 2.93 eV in r²SCAN with spin–orbit coupling.", "Within 0.3 eV of their bottom, the conduction bands have minima at the zone-boundary point k = (1, 0, 0) (one valley). Here k is in the reciprocal axes of the conventional cell. Valleys with a barrier of under 15 meV between them count as one.", "The remaining notes are on the crystal's structure and ground state.", "Its volume ends 5% smaller than in the measured structure from which it began. The calculation leaves out thermal and zero-point expansion."]}, "run_times": {"this_property": ["r²SCAN single point (30 atoms, 32 k-points): 13 s on 4 vCPUs (AMD EPYC).", "r²SCAN single point (30 atoms, 144 k-points): 13 s on 16 vCPUs (AMD EPYC).", "r²SCAN single point with band energies, 2 runs (30 atoms, 32 k-points): 8 s (bands at 19 k-points) and 12 s (bands at 76 k-points) on 16 vCPUs (AMD EPYC).", "r²SCAN+SOC single point with band energies, 5 runs (30 atoms, 32 k-points): from 14 s (bands at 7 k-points) to 34 s (bands at 64 k-points) on 16 vCPUs (AMD EPYC), summing to 2.4 min.", "Gaussian-process model of a hybrid's correction to the bands, 3 runs: 1 to 2 s each on 4 vCPUs (Intel Xeon), summing to 4 s.", "HSE06+SOC single point with band energies, 2 runs (30 atoms, 16 k-points, light settings): 99 s (bands at 12 k-points) and 2.2 min (bands at 18 k-points) on 16 vCPUs (AMD EPYC).", "BoltzTraP2, band interpolation and Boltzmann transport (30 atoms, 11 bands, 201 irreducible k-points): 4 s on 4 vCPUs (Intel Xeon).", "BoltzTraP2, band interpolation and search for valleys (30 atoms, 11 bands, 201 irreducible k-points): 2 s on 4 vCPUs (Intel Xeon).", "Together these used 1.8 vCPU-hours."]}}